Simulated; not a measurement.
{"formula": "GeS2", "space_group": "P2_1/c", "property": "Seebeck coefficient against doping and temperature", "of": {"carriers": "holes"}, "method": {"name": "Boltzmann equation at a constant relaxation time, on HSE06's bands without spin–orbit coupling, as our own script fitted them to its levels and r²SCAN's", "program": "The DFT code and BoltzTraP2 26.3.1", "known_error": "In our only tests with gaps over 1 eV in r²SCAN, on three oxides and TiCoSb, whose gaps reach 2.2 eV, it fell short of all 14 measured coefficients, typically by a third. Those tests were with spin–orbit coupling. Our checks add no k-points between the lines that a note describes, so a value can occasionally be off by several times what they show, above all where many bands cross near an edge, as in a supercell."}, "notes": ["Each mass is that of one parabolic band with as many holes and the same conductivity or Seebeck coefficient.", "The values without an axis are for grains of all orientations side by side. In so low a symmetry the axes are the conductivity's principal ones, which are found anew at each doping and temperature.", "While one sign of carrier conducts, the coefficient depends on how the relaxation time changes with energy, and not on its length. The second set of values has scattering in proportion to the density of states, which in doped crystals missed measurements by more, nearly always falling short, and sometimes had the wrong sign.", "The highest power factor is sought among the dopings of 10¹⁷ to 10²¹ per cm³ that give the coefficient the carriers' own sign, and leave the Fermi level within 0.5 eV of the gap.", "Doping only moves the Fermi level in the static crystal's bands, which is crude at 10²¹ per cm³. Phonon drag and polarons are left out, and whether the crystal can be so doped or so heated isn't calculated.", "The remaining notes are on the crystal's structure and ground state.", "A real form can lie above another if it is made at high pressure or temperature. DFT can also misrank two forms, as r²SCAN puts rutile above anatase, and hcp Co above bcc.", "The gap in r²SCAN+rVV10 is typically 20 to 30% too narrow, by our tests."], "caution": "Some of these results are doubtful; see the notes after them.", "structure": {"cell": {"a": 6.719, "b": 16.122, "c": 11.445, "beta": 90.79}, "sites": [["Ge", "4e", 0.1576, 0.1527, 0.279], ["Ge", "4e", 0.1734, 0.6925, 0.7761], ["Ge", "4e", 0.329, 0.1516, 0.7208], ["Ge", "4e", 0.3399, 0.5026, 0.7045], ["S", "4e", 0.0731, 0.1691, 0.5998], ["S", "4e", 0.1686, 0.6772, 0.2133], ["S", "4e", 0.1763, 0.6091, 0.622], ["S", "4e", 0.2213, 0.0364, 0.3779], ["S", "4e", 0.2727, 0.1129, 0.1053], ["S", "4e", 0.3293, 0.2442, 0.8633], ["S", "4e", 0.3332, 0.0257, 0.8006], ["S", "4e", 0.4202, 0.6677, 0.9019]], "relaxed_in": "r²SCAN+rVV10", "starting_structure": "a measured one from the Crystallography Open Database"}, "values": {"net_doping_per_cm3": [1e+18, 1e+19, 1e+20, 1e+21], "seebeck_coefficient_microvolt_per_K": {"300 K": [623, 425, 231, null], "600 K": [702, 504, 306, null], "900 K": [745, 546, 348, 153]}, "seebeck_coefficient_with_scattering_by_density_of_states_microvolt_per_K": {"300 K": [570, 372, 179, 18], "600 K": [655, 457, 259, 69], "900 K": [704, 505, 307, 111]}, "seebeck_coefficient_by_axis_microvolt_per_K": {"best conducting": {"300 K": [614, 416, 221, 46], "600 K": [686, 487, 290, 96], "900 K": [727, 529, 330, 133]}, "second": {"300 K": [null, null, null, null], "600 K": [null, null, null, null], "900 K": [null, null, null, null]}, "third": {"300 K": [637, 440, 248, 109], "600 K": [738, 539, 343, 158], "900 K": [784, 586, 388, 194]}}, "conductivity_over_relaxation_time_1e18_per_ohm_m_s": {"300 K": [0.014, 0.14, 1.3, 7.7], "600 K": [0.0073, 0.073, 0.7, null], "900 K": [null, null, null, null]}, "conductivity_over_relaxation_time_by_axis_1e18_per_ohm_m_s": {"best conducting": {"300 K": [0.032, 0.32, 3.0, 16], "600 K": [0.016, 0.16, 1.5, 9.9], "900 K": [0.0089, 0.089, 0.86, 6.5]}, "second": {"300 K": [null, null, null, null], "600 K": [null, null, null, null], "900 K": [null, null, null, null]}, "third": {"300 K": [0.0025, 0.025, 0.24, 1.7], "600 K": [0.0017, 0.017, 0.16, 1.4], "900 K": [0.0012, 0.012, 0.12, 1.1]}}, "fermi_level_below_the_valence_band_top_eV": {"300 K": [-0.13, -0.07, -0.01, 0.08], "600 K": [-0.33, -0.21, -0.09, 0.05], "900 K": [-0.55, -0.38, -0.2, 0.0]}, "conductivity_mass_in_electron_masses": {"300 K": [2.1, 2.1, 2.2, 3.7], "600 K": [3.9, 3.9, 4.0, null], "900 K": [null, null, null, null]}, "seebeck_mass_in_electron_masses": {"300 K": [2.7, 2.7, 2.7, null], "600 K": [2.5, 2.5, 2.5, null], "900 K": [2.3, 2.3, 2.3, 2.1]}, "highest_power_factor_over_relaxation_time_1e10_W_per_m_K2_s": {"300 K": null, "600 K": null, "900 K": null}, "doping_at_that_power_factor_per_cm3": {"300 K": null, "600 K": null, "900 K": null}, "seebeck_coefficient_at_that_power_factor_microvolt_per_K": {"300 K": null, "600 K": null, "900 K": null}, "gap_of_these_bands_eV": 3.47}, "ground_state": {"method": "r²SCAN+rVV10", "program": "dft", "energy_above_hull_meV_per_atom": 8, "magnetic_order": "none"}, "notes_on_the_results": {"notes": ["The bands are r²SCAN's, corrected by a fit to HSE06's own levels at 33 k-points. Near the edges the fit misses a point that is left out of it by about 4 meV, on average.", "The bands have a gap of 3.47 eV, against a gap of 2.74 eV in r²SCAN.", "These bands leave out spin–orbit coupling, which in so large a cell could need more than the 108 GiB of memory that we gave a run. It would change the coefficient wherever it splits or moves a band's edge. In the DFT code's r²SCAN, the bands have a gap of 2.73 eV with it, and a gap of 2.74 eV without.", "The sums count the calculated bands' states within 1.2 eV of the band edges, with BoltzTraP2's limit on the Fermi function's argument (fd._FD_XMAX) set to 60. For the second set, our script finds the mean squared velocity at each energy in bins of 0.005 meV, on up to eight randomly shifted k-meshes.", "BoltzTraP2 interpolated the bands from 297 k-points that symmetry leaves distinct, and misses further points near the edges by about 2 meV. The crystal's lattice planes lie up to 16.1 Å apart, so each k-point near a band edge was put on a line of 16 across the zone, at right angles to those planes. As a check, the sums were repeated with lines of half as many, and with a Fourier series that is smoother from one line to the next, each time with other random shifts. That changes the given tables of Seebeck coefficients and conductivities by 5% or less, with a coefficient's size taken as at least 86 μV/K and at most 500. Any that it changes by over 5%, or doesn't give, is null, as is an axis's coefficient wherever its conductivity is. So is any mass or power factor that rests on one, or itself changes by over 10%, or whose best doping isn't settled.", "The remaining notes are on the crystal's structure and ground state.", "The crystal lies 8 meV per atom above another structure of this formula, a measured one (COD 1528803) in space group I-42d, whose strongest bonds, judged by their lengths, form a three-dimensional network."]}, "run_times": {"this_property": ["r²SCAN single point, 2 runs (48 atoms): 10 s (8 k-points) and 20 s (36 k-points) on 16 vCPUs (AMD EPYC).", "r²SCAN single point with band energies, 5 runs (48 atoms, 8 k-points): from 15 s (bands at 15 k-points) to 3.6 min (bands at 71 k-points) on 16 vCPUs, summing to 8.2 min.", "r²SCAN single point with band energies, 4 runs (48 atoms, 8 k-points): from 12 s (bands at 3 k-points) to 61 s (bands at 56 k-points) on 16 vCPUs (AMD EPYC), summing to 2.4 min.", "Gaussian-process model of a hybrid's correction to the bands, 3 runs: 1 to 2 s each on 4 vCPUs (AMD EPYC), summing to 5 s.", "HSE06 single point with band energies, 5 runs (48 atoms, 4 k-points, bands at 6 k-points, light settings): 40 to 44 s each on 32 vCPUs (AMD EPYC), summing to 3.5 min.", "BoltzTraP2, band interpolation and Boltzmann transport, 3 runs (48 atoms, 48 bands): from 15 s (153 irreducible k-points) to 27 s (297 irreducible k-points) on 4 vCPUs (AMD EPYC), summing to 68 s.", "Together these used 4.9 vCPU-hours."]}}